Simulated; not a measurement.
{"formula": "CdS", "space_group": "F-43m", "property": "sound speeds, the Debye temperature, and rough estimates of the thermal conductivity", "method": {"name": "Christoffel's equation for sound, starting from the crystal as relaxed in r²SCAN", "program": "VASP 6.6.1", "run_in": "r²SCAN", "by_quantity": ["Debye temperature, longitudinal speed of sound, transverse speed of sound: r²SCAN, from the elastic constants"], "in_general": "The elastic constants, from strained cells in the ground state's own method, give the speeds and the Debye temperature. Cahill's model gives the conductivity of a glass, and Slack's formula a rough one for the crystal, with no scattering calculated and the anharmonicity guessed from Poisson's ratio. In our test on 51 measured crystals, with r²SCAN's elastic constants, Slack's was typically off by a factor of 2.6, either way. The ground state's own program gives the stresses. Our own scripts fit the elastic constants to them, and apply the published formulas."}, "structure": {"cell": {"a": 5.875}, "sites": [["Cd", "4a", 0, 0, 0], ["S", "4c", 0.25, 0.25, 0.25]], "relaxed_in": "r²SCAN", "starting_structure": "a measured one from the Crystallography Open Database"}, "values": {"longitudinal_sound_speed_of_a_polycrystal_in_km/s": 4.21, "shear_sound_speed_of_a_polycrystal_in_km/s": 1.92, "Debye_mean_of_the_sound_speeds_in_km/s": 2.13, "highest_sound_speed_in_any_direction_in_km/s": 4.5, "lowest_sound_speed_in_any_direction_in_km/s": 1.4, "acoustic_impedance_of_a_polycrystal_in_MRayl": 19.9, "Debye_temperature_from_the_elastic_constants_in_K": 216, "least_lattice_thermal_conductivity_at_300_K_by_Cahill's_model_in_W/(m_K)": 0.49, "lattice_thermal_conductivity_at_300_K_by_Slack's_formula_in_W/(m_K)": 2.6}, "notes_on_the_results": {"notes": ["Sound, from the elastic constants by VASP's r²SCAN: in a polycrystal 4.21 km/s lengthwise and 1.92 in shear, from a bulk modulus of 60.4 GPa, a shear modulus of 17.5 GPa and a density of 4.73 g/cm³. Its acoustic impedance is 19.9 MRayl.", "The three waves' speeds in km/s are 3.92, 2.37 and 2.37 along a. Over all directions they range from 1.40 to 4.50.", "Debye temperature: 216 K, from a mean speed of 2.13 km/s, which is over the single crystal's directions and weights the slowest waves most.", "Cahill's model gives 0.49 W/(m K) at 300 K for the conductivity that its lattice would have as a glass, which is roughly the least that it could have.", "Slack's formula gives 2.6 W/(m K) at 300 K, for 2 atoms in the primitive cell and a Grüneisen parameter of 2.29, which is only guessed from Poisson's ratio, 0.37. No scattering of phonons was calculated."]}, "run_times": {"this_calculation": ["The learned potential PET-OMat, finite-difference Hessian to precondition DFT's relaxation, 2 runs (2 atoms): 8 s each on 4 vCPUs (AMD EPYC).", "VASP, r²SCAN relaxation in a fixed cell for the elastic constants, 2 runs (2 atoms, 7×7×7 k-mesh, 2 steps): 43 to 44 s each on 4 vCPUs (AMD EPYC).", "Together these used 6.9 vCPU-minutes."]}}